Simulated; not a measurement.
{"formula": "InAlAs2", "space_group": "I-42d", "property": "core-level shift in X-ray photoemission", "of": {"line": "Al 2p", "reference": "aluminium, in space group 225"}, "method": {"name": "r²SCAN without spin–orbit coupling, with a core electron taken out of one atom in a supercell of 64 atoms, and the valence electrons relaxed (ΔSCF). Our own script subtracts the reference crystal's result", "program": "VASP 6.6.1, with our DFT code and pydefect 0.10.1 for a charged supercell's images", "known_error": "In our tests on 31 lines of mostly covalent crystals with a gap and no oxygen or halogen, it missed the measured shifts by 0.3 eV on average, usually too high, and by about 0.9 in diamond, AlN and ZnS, while in ionic oxides most shifts were about 1 eV too high."}, "notes": ["The hole leaves the supercell charged. The screening part includes a correction of +0.18 eV for its periodic images, with the electrons' permittivity of 9.6 to 9.8 that our DFT code gives in r²SCAN.", "Counted from the valence band's top, as the known error's measurements of such crystals are too, a shift tells as much of that top as of the atom's charge. Counted from the Fermi level, as most spectra are, the line would lie higher by up to that top's real distance from the conduction band. The top is r²SCAN's, whose error differs between kinds of state, so a small shift between two crystals with unlike tops may be the functional's.", "A positive shift is a higher binding energy than the reference's. The initial-state part is from the level's depth in the ground state, and the screening part is positive where the hole is screened less well than in the reference. Satellites, vibrations and surfaces are left out.", "The level's depth is from the crystal's own cell, and the screening part from two runs of the supercell with the same settings, with the hole and without. There the hole's atom is a species of its own, and the others may have softer PAW files.", "The reference was calculated at its measured structure.", "The remaining notes are on the crystal's structure and ground state.", "The gap in r²SCAN+rVV10 is typically 20 to 30% too narrow, by our tests."], "values": {"binding_energy_from_the_valence_band_top_eV": 72.75, "binding_energy_shift_eV": 0.05, "initial_state_part_eV": -0.55, "screening_part_eV": 0.6, "counted_from": "the valence band's top", "reference_counted_from": "the Fermi level"}, "structure": {"cell": {"a": 5.871, "c": 11.689}, "sites": [["In", "4a", 0, 0, 0], ["Al", "4b", 0, 0, 0.5], ["As", "8d", 0.2761, 0.25, 0.125]], "relaxed_in": "r²SCAN+rVV10", "starting_structure": "a calculated one from the Alexandria database"}, "ground_state": {"method": "r²SCAN+rVV10", "program": "our DFT code", "energy_above_hull_meV_per_atom": 0, "magnetic_order": "none"}, "notes_on_the_results": {"notes": ["The remaining notes are on the crystal's structure and ground state.", "An estimate puts this formula's other structure higher. It rests on a stored DFT result in our DFT code's r²SCAN, shifted by a fit to the scale of our DFT code's r²SCAN+rVV10. Only the shift depends on a structure that a learned potential relaxed."]}, "run_times": {"this_property": ["Our DFT code, r²SCAN DFPT permittivity and Born charges with their ground state (8 atoms, 5×5×5 k-mesh, 8×8×8 k-mesh for the density and further k-points of its own for the field's response): 38 s on 16 vCPUs (AMD EPYC).", "pydefect, image-charge correction: 3 s on 4 vCPUs (Intel Xeon).", "Its runs, timed or not, include those on its reference."]}}